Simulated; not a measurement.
{"formula": "AgAuCl4", "space_group": "C2/c", "property": "point defect", "of": {"defect": "O on Cl's site", "site": ["Cl", "8f", 0.1206, 0.016, 0.4087]}, "method": {"name": "HSE06 supercell at one k-point, with the atoms held where r²SCAN+rVV10 left them after a search in PBEsol, and corrected for its size, with a higher spin's energy counted from its closed shell's by a second code", "program": "VASP 6.6.1, with our DFT code for the band gap and the permittivities, our DFT code for the energy of a higher spin against its closed shell, and pydefect 0.10.1 for the correction", "known_error": "Only two deep acceptors' levels were checked, which were 0.06 and 0.13 eV deeper than measured. None of those checks against measurement had a state whose energy was counted from its closed shell's by a second code, as one is here."}, "notes": ["The remaining notes are on the crystal's structure and ground state.", "r²SCAN+rVV10 puts Cu's and Ag's filled d levels too high, so such a compound's gap is typically 1 to 2 eV too narrow, and can close."], "caution": "Some of these results are doubtful; see the notes after them.", "structure": {"cell": {"a": 12.405, "b": 4.024, "c": 13.041, "beta": 117.84}, "sites": [["Ag", "4e", 0, 0.4836, 0.25], ["Au", "4a", 0, 0, 0], ["Cl", "8f", 0.1206, 0.016, 0.4087], ["Cl", "8f", 0.1404, 0.3197, 0.6502]], "relaxed_in": "r²SCAN+rVV10", "starting_structure": "a measured one from the Crystallography Open Database"}, "values": {"host_band_gap_eV": 1.77, "stable_charges": [1, 0, -1], "transition_levels": [{"charges": "+1/0", "above_valence_band_eV": 0.09, "below_conduction_band_eV": 1.68}, {"charges": "0/-1", "above_valence_band_eV": 1.54, "below_conduction_band_eV": 0.23}]}, "ground_state": {"method": "r²SCAN+rVV10", "program": "our DFT code", "energy_above_hull_meV_per_atom": 0, "magnetic_order": "none"}, "notes_on_the_results": {"notes": ["Charges from +1 to −1 were calculated, in a supercell of 60 atoms whose images lie 11.8 Å apart. There, at one mean-value k-point, away from Γ, VASP relaxed ten defect structures with PBEsol, and then, with r²SCAN+rVV10, the best at each charge that the defect held. A relaxation stops, often at its first step in the second functional, once it is predicted to gain under 4 meV more in the first or 8 meV in the second, and that gain is counted. One that runs out of steps may have up to 50 meV left. The size correction (after Kumagai and Oba) uses a static permittivity of 5.8 to 8.4 by axis. Of two sites it is on the one that is lowest at a charge of −1, by 0.23 eV in PBEsol. Its other charges were started only there, and on another site its levels may differ.", "VASP then ran HSE06 on three of the defect's structures and on the perfect cell, with the atoms held. Those are the states that were stable in r²SCAN or might become so, and the hybrid hasn't tested any other charge. The valence-band top is the perfect cell's highest level, moved by r²SCAN's step from its k-point to the true top, and the gap of 1.8 eV is HSE06's by our DFT code. These values leave out spin–orbit coupling, which widens the ground state's gap by 0.03 eV.", "As the Fermi level rises through the gap, the defect's charge goes from +1 to 0, then −1. (+1/0) lies 0.09 eV above the valence-band top and 1.68 eV below the conduction-band bottom. (0/−1) lies 1.54 eV above the valence-band top and 0.23 eV below the conduction-band bottom.", "At a charge of −1, it has 1 Au at 1.97 Å and 2 Ag at 2.18 to 2.21 Å, where Cl had 1 Au at 2.31 Å and 2 Ag at 2.68 to 2.87 Å, and lies 0.5 Å off the site. At a charge of 0, with one unpaired electron and 72% of the atoms' spin on one O and one Ag, it has 1 Au at 1.98 Å and 2 Ag at 2.18 Å, where Cl had 1 Au at 2.31 Å and 2 Ag at 2.68 to 2.87 Å, and lies 0.8 Å off the site. At a charge of +1, with two unpaired electrons and 72% of the atoms' spin on one O and two Ag, it has 1 Au at 1.99 Å and 2 Ag at 2.20 Å, where Cl had 1 Au at 2.31 Å and 2 Ag at 2.68 to 2.87 Å, and lies 0.7 Å off the site.", "Where a closed shell's last filled and first empty orbitals lay close in energy and were at least partly localised, our DFT code relaxed it in r²SCAN+rVV10 both without spin and as a triplet. For the charge of +1, where they lay 0.13 eV apart, the triplet was then relaxed in VASP too, and there it lies 0.07 eV lower than the closed shell, and so takes its place. So the spin at +1 is unsure in r²SCAN+rVV10. For the charge of −1, where they lay 0.22 eV apart, the triplet puts an electron into the conduction band, and so isn't counted as a state of the defect; its total energy is 0.33 eV higher than the closed shell's. Our DFT code then ran HSE06 on both spins, each held at its own structure in r²SCAN+rVV10. The higher spin's energy is VASP's for the closed shell plus our DFT code's difference, and its atoms' spins are our DFT code's, by Hirshfeld's partition. In HSE06 the triplet at +1 is 0.35 eV lower than the closed shell, and takes its place. In HSE06 the triplet at −1 puts a carrier into a band. At the closed shell's structure instead, the triplet puts a carrier into a band. No state with opposed spins and no net moment was sought.", "Not every starting structure settled in the search for a distortion that traps a hole at a charge of −1, so a lower state at a charge of 0 may have been missed.", "Each charge's spin was chosen at a k-point that splits degenerate levels, and in PBEsol unless another came close there or a triplet was run as above, so a higher one may be the true one. Only the nearest neighbours are listed, so longer bonds may be left out.", "The level (+1/0) lies so near the valence-band top that the charge +1 may not be stable."]}, "run_times": {"this_property": ["Our DFT code, r²SCAN single point, 2 runs (12 atoms): 18 s (36 k-points) and 40 s (162 k-points) on 4 vCPUs (AMD EPYC).", "Our DFT code, r²SCAN single point with band energies (12 atoms, 108 k-points, bands at 146 k-points): 13 s on 16 vCPUs (AMD EPYC).", "Our DFT code, r²SCAN single point with band energies (12 atoms, 108 k-points, bands at 5 k-points): 27 s on 4 vCPUs (AMD EPYC).", "Our DFT code, HSE06 single point with band energies (12 atoms, 64 k-points, bands at 1 k-point): 3.6 min on 16 vCPUs (Intel Xeon).", "Our DFT code, r²SCAN single point with band energies (12 atoms, 100 k-points, bands at 4 k-points): 12 s on 4 vCPUs (Intel Xeon).", "Our DFT code, r²SCAN DFPT Γ-point phonons, permittivity and Born charges with their ground state (12 atoms, 162 k-points, further k-points of its own for the field's response): 90 s on 16 vCPUs (Intel Xeon).", "pydefect, finite-size charge corrections, 23 runs: 1 to 4 s each on 4 vCPUs, summing to 55 s.", "Our DFT code, r²SCAN+rVV10 relaxation of a supercell's atoms, to compare its spins, 4 runs (60 atoms, 1 k-point): from 2.3 min (3 steps) to 12 min (spin-polarised, 5 steps) on 4 vCPUs (Intel Xeon), summing to 29 min.", "Our DFT code, HSE06 single point of a supercell, to compare its spins, 5 runs (60 atoms, 1 k-point): from 11 min to 20 min (both of those: spin-polarised) on 4 vCPUs (Intel Xeon), summing to 73 min.", "Its runs, timed or not, include those on the perfect crystal, and the semilocal search for the defect's structures."]}}